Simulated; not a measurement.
{"formula": "Zn3Ga2Al3", "space_group": "Immm", "property": "electric field gradients and quadrupole couplings", "method": {"name": "r²SCAN", "program": "dft", "known_error": "In our tests on 74 crystals, 83 quadrupole couplings of various elements lay typically 10% from the measured ones, and within 25% four times in five, though small ones can be far off."}, "notes": ["The gradients are for atoms at rest. Vzz is the tensor's principal value of largest size. A coupling is the size of eQVzz/h, for the isotope's tabulated quadrupole moment Q (Stone, IAEA, INDC(NDS)-0833, 2021). A site's number counts its element's sites in the structure's order."], "caution": "Some of these results are doubtful; see the notes after them.", "values": {"sites": {"Zn1": {"Vzz_1e21_V_per_m2": -0.75, "asymmetry": 0.01, "isotope": "67Zn", "quadrupole_coupling_size_MHz": 2.21, "highest_NQR_line_MHz": 0.662}, "Zn2": {"Vzz_1e21_V_per_m2": 1.25, "asymmetry": 0.83, "isotope": "67Zn", "quadrupole_coupling_size_MHz": 3.7, "highest_NQR_line_MHz": 1.01}, "Ga": {"Vzz_1e21_V_per_m2": -0.64, "asymmetry": 0.78, "isotope": "69Ga", "quadrupole_coupling_size_MHz": 2.64, "highest_NQR_line_MHz": 1.45}, "Al1": {"Vzz_1e21_V_per_m2": 0.44, "asymmetry": 1.0, "isotope": "27Al", "quadrupole_coupling_size_MHz": 1.57, "highest_NQR_line_MHz": 0.416}, "Al2": {"Vzz_1e21_V_per_m2": 0.31, "asymmetry": 0.51, "Vzz_axis": "along a", "isotope": "27Al", "quadrupole_coupling_size_MHz": 1.11, "highest_NQR_line_MHz": 0.317}}}, "structure": {"cell": {"a": 3.962, "b": 4.02, "c": 15.866}, "sites": [["Zn", "2a", 0, 0, 0], ["Zn", "4j", 0.5, 0, 0.3811], ["Ga", "4i", 0, 0, 0.2506], ["Al", "2c", 0.5, 0.5, 0], ["Al", "4j", 0.5, 0, 0.124]], "relaxed_in": "r²SCAN", "starting_structure": "a calculated one from the Alexandria database"}, "ground_state": {"method": "r²SCAN", "program": "dft", "energy_above_hull_meV_per_atom": 74, "magnetic_order": "none"}, "notes_on_the_results": {"notes": ["By Löwdin's projections, Al1's p orbital along the axis of Vzz holds 1.02 electrons, and the two across it 0.85 each on average; Al2's p orbital along the axis of Vzz holds 0.88 electrons, and the two across it 0.77 each on average. These counts move charge from anions to cations, so they compare only between sites with like neighbours, and to about 0.03 electron. In our tests an imbalance of under 0.2 electron followed the gradient poorly.", "At Zn1, Zn2 and Ga, a coarser mesh of k-points may change the gradient by up to a quarter, or by 0.04 × 10²¹ V/m² where it is small.", "Where the asymmetry is near 1, Vzz's sign and axis say little.", "The remaining notes are on the crystal's structure and ground state.", "The crystal's relaxation began in space group C2/m with 8 atoms in the primitive cell, and ended within 0.03 Å of the higher symmetry of space group Immm."]}, "run_times": {"this_property": ["r²SCAN single point with electric field gradients, 2 runs (8 atoms): 19 s (1,600 k-points) and 52 s (3,087 k-points) on 16 vCPUs (Intel Xeon).", "r²SCAN single point (8 atoms, 720 k-points): 48 s on 16 vCPUs (Intel Xeon).", "Together these used 32 vCPU-minutes."]}}